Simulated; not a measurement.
{"material": "Hf0.25Zr0.75O2 with Al on 12.5% of the cation sites and compensating vacancies on 3.12% of the O sites, stress-free", "series": ["Fluorite oxides with 4 Al on cation sites and 2 anion vacancies, in a cell of 32 formula units, stress-free: the host changes", "Hf0.25Zr0.75O2 with 2n Al on cation sites and n anion vacancies, in a cell of 32 formula units, stress-free: the number n changes", "Hf0.25Zr0.75O2 with 4 X on cation sites and 2 anion vacancies, in a cell of 32 formula units, stress-free: the element X changes"], "method": "Plane-wave PAW DFT in our DFT code, with static nuclei, in a neutral periodic cell of 32 formula units, Zr21Hf7Al4O62. Structures were searched with the learned potential PET-MAD, which also proposed the steps, and relaxed on r²SCAN+rVV10's forces at the k-point (¼, ¼, ¼). Values in r²SCAN, PBEsol and LDA are each relaxed again in that functional, on its own lattice, and HSE06's are single points on the r²SCAN+rVV10 structures. Energies, gaps and charges are taken on four k-points that include Γ, after a search for lower electronic states, which also tries spin in the main method, and in the others if the gap is narrow. A gap is between the last filled and the first empty level there, a defect's included. The smooth cutoff is centred at 570 eV, or 510 eV in HSE06. The cell's edges are free and its angles held. The polar phase's long axis is a, its polar and spacer layers alternate along b, and its polar axis is c. Space groups are those of the pure oxides. The starting state was tested for a plateau by relaxing its atoms further, towards 0.001 eV/Å, and then its cell if they moved, and any fall of over 0.5 meV per formula unit was kept. The reversed states and any minimum on a route weren't tested so. The cations are in one fixed quasi-random arrangement. Coordinations are Hoppe's effective ones, with their weighted bond lengths. The dopants' and vacancies' sites aren't searched again in the reversed state, so it can differ in energy. Uniform reversal is a climbing elastic band on which the rows of anions along c are held in step, as is the ions' net shift along a and b. The atoms are otherwise free. A barrier is its top over the starting state. That top wasn't tested for a second unstable direction, so a lower way may lie beside it. The polarisation is half the charge that a reversal moves along c, by Berry phases. Those phases, and the images' and the reversed state's energies, are at (¼, ¼, ¼). The steepest slope is the field along c at which the band's own path would run downhill throughout. Nothing is relaxed in a field, so it only estimates the intrinsic coercive field. Real films switch by nuclei and moving walls, at lower fields.", "known_errors": ["The checks against measurements give mean differences, for r²SCAN+rVV10 unless another method is named. Our marks were set beforehand. A value's is in brackets, and changes between compositions or stresses have to be within 50% of their size, with 80% going the right way.", "The polarisation by the tetragonal route, against spontaneous ones inferred from Y-doped HfO2 films: 12% off on 3 values (mark 20%). This met our marks.", "That polarisation, against √3 times the remanent one of (111) HfO2 films with Ce, Y or Zr: 2.1 times as large on 5 values (mark 20%); the changes are 46% off; 2 of 2 go the right way. This missed our marks. A remanent value counts only the part of a film that is polar and switches.", "The steepest slope of a uniform reversal's energy against its polarisation, on the route where it's least, against the coercive fields along c of (111) HfO2 films with Ce, Y or Zr: 7.7 times as large on 5 values (mark 50%). This missed our marks. Films switch by nuclei and moving walls.", "Barriers have no measured values. Other dopants weren't checked, nor the effects of vacancies or strain.", "VASP's r²SCAN+rVV10 differs by 4% on 22 barriers (of 74 meV per formula unit on average).", "In undoped crystals, on 24 barriers (of 106 meV per formula unit on average), the differences from the RPA are 5% for r²SCAN+rVV10, 7% for r²SCAN, 5% for PBEsol, 9% for LDA and 12% for HSE06.", "The free path is searched twice, the second time harder, and the lower sound one is kept. ", "Our DFT code warns that the Berry phases' mesh is coarse, but 2×2×4 k-points changed 15 polarisations by 0.3% at most.", "Another quasi-random arrangement of the dopants changed 48 uniform barriers by 11% on average, and 37 meV per formula unit at most."], "doubts": ["Some of these results are doubtful; see the notes after them."], "starting_state": {"r²SCAN+rVV10": {"a_b_c_A": [5.234, 5.015, 5.063], "volume_per_cation_site_A3": 33.22, "by_element": {"Al": {"coordination": 4.9, "bond_A": 1.884, "bader_charge_e": 2.59}, "Zr": {"coordination": 6.4, "bond_A": 2.131, "bader_charge_e": 2.68}, "Hf": {"coordination": 6.2, "bond_A": 2.103, "bader_charge_e": 2.72}, "O": {"coordination": 3.1, "bond_A": 2.088, "bader_charge_e": -1.38}}, "mean_anion_shifts_from_fluorite_A": {"tetragonal_along_a": 0.36, "polar_along_c": 0.172, "antipolar_along_c": 0.27}}, "gap_eV": {"r²SCAN+rVV10": 4.15, "HSE06": 5.27}}, "uniform_reversal": {"by the tetragonal structure": {"motion": "The threefold oxygens go back through their fluorite sites, and the same layers end polar.", "no_band_to_a_reversed_state": "In r²SCAN+rVV10 the reversed state relaxed to a structure nearer to the tetragonal phase. It ended 0.39 Å rms from the pure tetragonal phase, with 5 atoms over 0.7 Å from its sites, and 35% of the way to the polar phase.", "HSE06_along_the_band": {"about": "The r²SCAN+rVV10 top is image 3, where the start is 0. HSE06 was run on each inner image whose r²SCAN+rVV10 energy over the start is positive and exceeds 80% of HSE06's at that top, and its highest counts as its top. Its own path wasn't relaxed.", "energy_by_image_meV_per_formula_unit": {"2": 4.6, "3": 6.6}}, "r²SCAN+rVV10": {"tetragonal_minimum": "a distorted one, in which only 29% of the Hf and Zr that could have eight bonds keep them", "anions'_mean_travel_against_the_cations_A": 0.173, "effective_charge_of_an_anion_over_that_travel_e": -1.88, "images": {"charge_switched_uC_per_cm2": [0.0, 6.1, 11.7, 16.5, 24.3, 29.3, 30.5], "energy_meV_per_formula_unit": [0.0, 3.7, 9.3, 11.1, 2.9, -10.6, -17.0], "largest_force_left_eV_per_A": 0.03}}, "top": {"r²SCAN+rVV10": {"a_b_c_A": [5.249, 5.016, 5.075], "volume_per_cation_site_A3": 33.41, "by_element": {"Al": {"coordination": 4.5, "bond_A": 1.857, "bader_charge_e": 2.59}, "Zr": {"coordination": 6.2, "bond_A": 2.125, "bader_charge_e": 2.68}, "Hf": {"coordination": 6.1, "bond_A": 2.096, "bader_charge_e": 2.72}, "O": {"coordination": 3.0, "bond_A": 2.079, "bader_charge_e": -1.38}}, "mean_anion_shifts_from_fluorite_A": {"tetragonal_along_a": 0.349, "polar_along_c": 0.076, "antipolar_along_c": 0.183}}, "gap_eV": {"r²SCAN+rVV10": 4.39, "HSE06": 5.54}}}, "with the layers changing roles": {"motion": "The spacer layers turn polar as the polar ones turn into spacers. Halfway is the Pbcn structure, or the tetragonal one where the antipolar shift vanishes.", "no_band_to_a_reversed_state": "In r²SCAN+rVV10 the reversed state relaxed to a structure nearer to the tetragonal phase. It ended 0.36 Å rms from the pure tetragonal phase, with 4 atoms over 0.7 Å from its sites, and 26% of the way to the polar phase."}, "across the cation planes": {"motion": "The threefold oxygens go on through a plane of cations, by the Pbcm structure. That moves charge the opposite way to the other two routes.", "no_band_to_a_reversed_state": "In r²SCAN+rVV10 the reversed state relaxed to a structure nearer to the tetragonal phase. It ended 0.34 Å rms from the pure tetragonal phase, with 4 atoms over 0.7 Å from its sites, and 25% of the way to the polar phase."}}, "notes_on_the_results": {"doubts": ["Of two searches for the stress-free polar phase, before any neutral vacancy was added, the less distorted cell was kept, which lay 23% of the way to another phase or variant. The other, at 30%, was 29 meV per formula unit lower in r²SCAN+rVV10.", "In r²SCAN, the polar phase relaxed to a structure nearer to the tetragonal phase. It ended 0.37 Å rms from the pure tetragonal phase, with 4 atoms over 0.7 Å from its sites, and 45% of the way to the Pbcn phase."]}, "run_times": ["tighter r²SCAN+rVV10 relaxations of the phases in our DFT code, 12 runs (94 atoms): 54 to 110 s each on 8 vCPUs (AMD EPYC 9755).", "one route's r²SCAN+rVV10 relaxations and elastic bands in our DFT code, with starts and steps from PET-MAD, 3 runs (94 atoms): 303 to 1,338 s each on 8 vCPUs (AMD EPYC 9755, Intel Xeon Platinum 8488C).", "r²SCAN+rVV10 single points in our DFT code, with a search for lower electronic states and Bader charges (94 atoms): 1,256 s on 8 vCPUs (AMD EPYC 9755).", "the phases, bands and saddle relaxed again in r²SCAN, in our DFT code, with steps from PET-MAD (94 atoms): 356 s on 8 vCPUs (AMD EPYC 9755).", "tighter r²SCAN relaxations of the phases in our DFT code (94 atoms): 164 s on 8 vCPUs (AMD EPYC 9755).", "r²SCAN single points in our DFT code, with a search for lower electronic states (94 atoms): 268 s on 8 vCPUs (AMD EPYC 9755).", "the phases, bands and saddle relaxed again in PBEsol, in our DFT code, with steps from PET-MAD (94 atoms): 184 s on 8 vCPUs (AMD EPYC 9755).", "tighter PBEsol relaxations of the phases in our DFT code (94 atoms): 159 s on 8 vCPUs (AMD EPYC 9755).", "PBEsol single points in our DFT code, with a search for lower electronic states (94 atoms): 83 s on 8 vCPUs (AMD EPYC 9755).", "the phases, bands and saddle relaxed again in LDA, in our DFT code, with steps from PET-MAD (94 atoms): 202 s on 8 vCPUs (AMD EPYC 9755).", "tighter LDA relaxations of the phases in our DFT code (94 atoms): 160 s on 8 vCPUs (AMD EPYC 9755).", "LDA single points in our DFT code, with a search for lower electronic states (94 atoms): 95 s on 8 vCPUs (AMD EPYC 9755).", "HSE06 single points in our DFT code, with a search for lower electronic states, 2 runs (94 atoms): 20 to 38 s each on one H100.", "r²SCAN+rVV10 single points in our DFT code, with a search for lower electronic states and Berry phases (94 atoms): 448 s on 8 vCPUs (AMD EPYC 9755).", "r²SCAN+rVV10 single points in our DFT code, with a search for lower electronic states, 2 runs (94 atoms): 188 to 251 s each on 8 vCPUs (AMD EPYC 9755)."]}